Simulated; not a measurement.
{"formula": "La2YRhAl3Si2", "space_group": "Amm2", "property": "surface energy and work function", "of": {"face": "(0 1 1)", "terminations": ["half a plane of Al, with LaRhAl at 1.45 Å beneath it as cut", "half a plane of Al, with Si at 0.72 Å and La at 1.12 Å beneath it as cut"]}, "method": {"name": "r²SCAN on a slab", "program": "dft", "known_error": "In our r²SCAN tests, work functions were 0.2 eV too low on average and up to 0.7 (37 faces of 16 crystals), and five elements' mean surface energies within 21% of measurement; compounds' are untested."}, "notes": ["The surface stress is rough: in our test on one face of a metal, it went from 0.8 to 1.9 N/m with the mesh and the thickness.", "The cut leaves half of one plane on each side, and a face that ends in a whole plane can have very different values.", "The slab's two sides differ, so its energy and stress are their means, and any pair of numbers is in the order of the terminations.", "The slab is bare and stoichiometric. A learned potential (PET-OMat) chose its cut and starting positions, from which r²SCAN relaxed it, with its middle held. A reconstruction may have been missed, and no other thickness was tried."], "values": {"mean_surface_energy_J_per_m2": 1.19, "work_function_eV": [3.49, 3.72], "mean_tensile_surface_stress_averaged_over_directions_N_per_m": 1.7, "outer_atoms_move_out_from_slab_middle_A": [{"Al": -0.34}, {"Al": -0.27}]}, "structure": {"cell": {"a": 4.332, "b": 12.531, "c": 7.045}, "sites": [["La", "4d", 0, 0.207, 0], ["Y", "2a", 0, 0, 0.3823], ["Rh", "2a", 0, 0, 0.7911], ["Al", "2b", 0.5, 0, 0.0246], ["Al", "4e", 0.5, 0.1071, 0.6721], ["Si", "4e", 0.5, 0.1555, 0.2975]], "relaxed_in": "r²SCAN", "starting_structure": "a calculated one from the Open Quantum Materials Database", "slab": {"atoms": 54, "thickness_A": 18.4, "surface_cell": {"a": 7.19, "b": 8.66, "gamma": 90.0}}}, "ground_state": {"method": "r²SCAN", "program": "dft", "energy_above_hull_meV_per_atom": 43, "magnetic_order": "none"}, "notes_on_the_results": {"notes": ["The cut breaks 12.8 La–Al (3.38 to 3.41 Å), 6.4 Al–Si (2.74 to 3.10 Å), 6.4 La–Si (3.08 Å), 3.2 Al–Al (2.82 Å), 3.2 La–La (3.68 Å), 3.2 La–Rh (2.98 Å), 3.2 La–Y (3.74 Å), 3.2 Rh–Al (2.72 Å) and 3.2 Y–Al (3.32 Å) bonds per nm², for the two new faces together.", "Another cut of this face gives 1.13 J/m², as the mean of its two sides."]}, "run_times": {"this_property": ["The learned potential PET-OMat, first guess at the structure, which DFT may not use (9 atoms): 8 s on 4 vCPUs (Intel Xeon).", "The learned potential PET-OMat, screening and relaxations of candidate slabs, 3 runs (at most 112 atoms): from 49 s (1 face) to 3.6 min (12 faces) on 16 vCPUs, summing to 5.3 min.", "r²SCAN relaxation in a fixed cell, 4 runs (cell with vacuum): from 43 s (27 atoms, 54 k-points, 6 steps) to 2.1 min (54 atoms, 30 k-points, 6 steps) on 16 vCPUs, summing to 4.7 min.", "r²SCAN single point, 8 runs: from 20 s (9 atoms, 1,144 k-points) to 84 s (54 atoms, 56 k-points, cell with vacuum) on 16 vCPUs (AMD EPYC), summing to 4.7 min.", "Together these used 3.9 vCPU-hours.", "These runs were for 4 cuts of its faces together."]}}